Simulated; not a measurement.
{"formula": "ErMoO4Cl", "space_group": "C2/m", "property": "point defect", "of": {"defect": "S on Cl's site"}, "method": {"name": "r²SCAN supercell at one k-point, searched from several starting structures in PBEsol, relaxed in VASP, given its energies by single points in our DFT code, corrected for its size, and set against HSE06's band edges", "program": "VASP 6.6.1 for the supercells' structures, with our DFT code for their energies, our DFT code for the band edges and the permittivity, and pydefect 0.10.1 for the correction", "known_error": "Twenty-four acceptors' levels were 0.26 eV from measured ones on average, and mostly too deep; formation energies were 0.5 eV off for Schottky and Frenkel pairs, nearly all in halides, and a like calculation of neutral oxygen vacancies was 0.8 eV off. All those tests but the oxygen vacancies' had VASP's energies for the supercells, and not our DFT code's. The cells weren't relaxed again in our DFT code, which would usually change the energies only slightly. A capture's relaxation and emission peak are more sensitive to that."}, "notes": ["Charges from +3 to −1 were calculated, in a supercell of 56 atoms whose images lie 9.9 Å apart. There, at one mean-value k-point, away from Γ, VASP relaxed 19 defect structures with PBEsol, and then, with r²SCAN, the best at each charge that the defect held. A relaxation stops, often at its first step in the second functional, once it is predicted to gain under 4 meV more in the first or 8 meV in the second, and that gain is counted. One that runs out of steps may have up to 50 meV left. The size correction (after Kumagai and Oba) uses a static permittivity of 8.2 to 10.2 by axis.", "Aligned by the mean electrostatic potential, HSE06's valence-band top lies 0.51 eV below r²SCAN's, and its conduction-band bottom 0.34 eV above r²SCAN's, whose gap is 2.91 eV with the supercell's settings. The 4f electrons of Er are held in the core, so any band edge, level or trapping that they would bring is left out. Unless it is said below, a deep level stays put while those edges move, so its depth changes by that edge's shift.", "The remaining notes are on the crystal's structure and ground state.", "Er is calculated as trivalent, with its 4f electrons held in the core, so their moment and levels are left out. Its PAW file is pslibrary's, regenerated with an added f projector that was set by agreement with VASP.", "The gap in r²SCAN is usually too narrow, but the 4f levels that are left out, above all Pr's and Tb's, can really lie inside a wide gap, and make the real one narrower still."], "structure": {"cell": {"a": 10.157, "b": 7.162, "c": 6.785, "beta": 107.41}, "sites": [["Er", "4i", 0.2229, 0, 0.1105], ["Mo", "4i", 0.3626, 0, 0.7314], ["O", "4i", 0.2954, 0, 0.4636], ["O", "4i", 0.4569, 0, 0.1989], ["O", "8j", 0.2006, 0.309, 0.1534], ["Cl", "4i", 0.0093, 0, 0.7645]], "relaxed_in": "r²SCAN", "starting_structure": "a calculated one from the Materials Project"}, "values": {"host_band_gap_eV": 3.76, "stable_charges": [3, 2, 1, 0, -1], "transition_levels": [{"charges": "+3/+2", "above_valence_band_eV": null, "below_conduction_band_eV": null}, {"charges": "+2/+1", "above_valence_band_eV": 0.73, "below_conduction_band_eV": 3.02}, {"charges": "+1/0", "above_valence_band_eV": 2.08, "below_conduction_band_eV": 1.68}, {"charges": "0/-1", "above_valence_band_eV": 2.46, "below_conduction_band_eV": 1.3}], "formation_energy_with_fermi_level_at_valence_band_top_eV": {"+3": null, "+2": -0.73, "+1": 0.0, "0": 2.08, "-1": 4.54}, "formation_energy_with_fermi_level_in_mid_gap_eV": null, "growth_for_these_energies": {"favours_the_defect": "most", "chemical_potentials_from_elements_at_0_K_eV": {"S": -0.21, "Cl": -1.31}, "in_equilibrium_with": ["solid Er₂Mo₃O₁₂ (structure by analogy)", "solid MoS₂ from the Materials Project", "solid Er₂MoO₆ from the Materials Project", "solid Er₂(SO₄)₃ from the Materials Project"]}, "unpaired_electrons": {"+3": null, "+2": 1, "+1": 0, "0": 1, "-1": 0}, "capture_of_a_carrier": {"charge_before": -1, "captures": "hole", "zero_phonon_line_eV": 2.46, "relaxation_energy_eV": null, "mean_phonon_energy_meV": null, "huang_rhys_factor": null, "classical_barrier_to_nonradiative_capture_eV": null, "emission_peak_if_radiative_eV": null, "emission_width_at_300_K_eV": null}}, "ground_state": {"method": "r²SCAN", "program": "our DFT code", "energy_above_hull_meV_per_atom": 0, "magnetic_order_without_4f_moments": "none"}, "notes_on_the_results": {"notes": ["The formation energies and levels are from single points in our DFT code with r²SCAN, at the same k-point, on the structures that VASP relaxed: the perfect cell's and the defect's at charges of +3, +2, +1, 0 and −1. The elements' energies are our DFT code's too, as the chemical potentials are. The structures, the spins, the orbitals that decide which states count and the relaxation that follows a capture are VASP's. So are r²SCAN's own gap and band edges above, and the energy by which the perfect crystal traps a carrier, which therefore compares only roughly with the energies here. Our DFT code holds the 4f electrons of Er in the core too, with an f projector that was set by agreement with VASP.", "At a charge of −1, it has 2 Er at 2.60 Å, 5 O at 3.07 to 3.43 Å and 1 Cl at 3.37 Å, where Cl had 2 Er at 2.68 to 2.74 Å, 5 O at 3.02 to 3.23 Å and 1 Cl at 3.26 Å. At a charge of 0, with one unpaired electron and 71% of the atoms' spin on one S, it has 2 Er at 2.70 Å, 1 Cl at 3.00 Å and 5 O at 3.08 to 3.28 Å, where Cl had 2 Er at 2.68 to 2.74 Å, 5 O at 3.02 to 3.23 Å and 1 Cl at 3.26 Å. At a charge of +1, it has 2 Cl at 2.07 to 2.93 Å, 2 Er at 2.69 Å and 5 O at 2.97 to 3.21 Å, where Cl had 2 Er at 2.68 to 2.74 Å, 5 O at 3.02 to 3.23 Å and 1 Cl at 3.26 Å, and one Cl atom has moved 1.6 Å towards the defect's site. At a charge of +2, with one unpaired electron and 65% of the atoms' spin on one S, it has 2 Cl at 2.01 to 2.71 Å, 2 Er at 2.77 to 2.81 Å and 5 O at 2.96 to 3.15 Å, where Cl had 2 Er at 2.68 to 2.74 Å, 5 O at 3.02 to 3.23 Å and 1 Cl at 3.26 Å, and one Cl atom has moved 1.8 Å towards the defect's site. At a charge of +3, it has 2 O at 1.70 to 2.77 Å and 1 Cl at 1.99 Å, where Cl had 2 Er at 2.68 to 2.74 Å, 5 O at 3.02 to 3.23 Å and 1 Cl at 3.26 Å (of which 2 Er are now 3.00 to 3.96 Å away, 3 O are now 3.48 to 4.06 Å away and 1 Cl is now 3.90 Å away), and lies 1.2 Å off the site, and one Cl atom has moved 2.2 Å towards the defect's site.", "At a charge of −1 the defect can capture a hole from the valence-band top, which frees 2.46 eV. The energy that the atoms then give to phonons is too sensitive to the small forces that were left on the initial structure, so it isn't given, and nor is what follows from it. Any error in HSE06's gap passes into these energies. The hole is taken from its band's edge, though by this method it first traps itself in this crystal, by 0.87 eV, which would lower the zero-phonon line by as much.", "Cl₂ and O₂ are taken as no richer than at 1000 K and 1 bar, and all else is at 0 K. With the Fermi level near enough to the valence-band top its energy may be below zero, and if so it would form until it had pushed the Fermi level back.", "The size correction reaches 1.5 eV, so the energy at a charge of +3 is less sure. By this method, the last hole at a charge of +3 and +2 is bound hardly more deeply, if at all, than one that traps itself in the perfect crystal, which gains 0.87 eV with its self-interaction avoided. So it may belong or pass to the host, and those charges may not be stable. The charge +2 came out stable by no more than this method's error, so it may not be stable at all. Only the nearest neighbours are listed, so longer bonds may be left out. In such a compound of Mo, HSE06's gap may be too wide as well as too narrow, and the levels' depths err with it. The edges' error also passes into the formation energies of charged states, and of those with a shallow or localised carrier.", "At one or more charges, the potentials at the distant atoms, on which the correction for the supercell's size is aligned, disagree among themselves. So that correction is unusually uncertain there, and the values that it's likeliest to spoil aren't given.", "With two or more holes, this defect may have a lower structure than the search found, since the atoms around it can then bond or move in more ways than were tried. So the values that this is likeliest to change aren't given, and the others are for the structures that were found."]}, "run_times": {"this_property": ["Our DFT code, r²SCAN single point (14 atoms, 48 k-points): 9 s on 4 vCPUs (AMD EPYC).", "Our DFT code, HSE06 single point with band energies (14 atoms, 48 k-points, bands at 5 k-points): 2.3 min on 16 vCPUs (AMD EPYC).", "Our DFT code, r²SCAN single point with band energies (14 atoms, 84 k-points, bands at 4 k-points): 12 s on 4 vCPUs (AMD EPYC).", "Our DFT code, r²SCAN DFPT Γ-point phonons, permittivity and Born charges with their ground state (14 atoms, 48 k-points): 4.8 min on 16 vCPUs (AMD EPYC).", "pydefect, finite-size charge corrections, 20 runs: 2 to 7 s each on 4 vCPUs, summing to 56 s.", "Our DFT code, r²SCAN single point, 6 runs (56 atoms, 1 k-point): from 17 s (charged cell) to 31 s (spin-polarised) on 16 vCPUs (Intel Xeon), summing to 2.4 min.", "Its runs, timed or not, include those on the perfect crystal, and any on an element, but not those behind its hull of competing phases."]}}